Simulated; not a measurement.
{"formula": "Mg2Ni2RhZn5", "space_group": "P4/mbm", "property": "plasma frequency and Fermi velocity", "method": {"name": "r²SCAN", "program": "The DFT code and BoltzTraP2 26.3.1", "known_error": "In our tests on 28 metals, its plasma frequencies missed the measured ones by 13% in the median and were mostly too high, most of all in the magnets Fe and FeSn, at 1.7 and 2.6 times the measured."}, "notes": ["BoltzTraP2 interpolated the bands from 1260 irreducible k-points. The sums over the Fermi surface are at 300 K, without spin–orbit coupling. The plasma frequency is Drude's, unscreened. All electrons are taken to have one mean free path λ, which isn't calculated. Correlations that make electrons heavier are left out."], "values": {"plasma_frequency_eV": 4.39, "rms_fermi_velocity_1e5_m_per_s": 5.45, "resistivity_times_mean_free_path_1e-16_ohm_m2": 14.6, "lowest_plasma_frequency_eV": 3.81, "highest_plasma_frequency_eV": 5.37, "resistivity_times_mean_free_path_along_best_axis_1e-16_ohm_m2": 10.7, "resistivity_times_mean_free_path_along_worst_axis_1e-16_ohm_m2": 17.8}, "structure": {"cell": {"a": 8.613, "c": 3.797}, "sites": [["Mg", "4g", 0.1769, 0.6769, 0], ["Ni", "4g", 0.3826, 0.8826, 0], ["Rh", "2a", 0, 0, 0], ["Zn", "2c", 0, 0.5, 0.5], ["Zn", "8j", 0.0684, 0.2024, 0.5]], "relaxed_in": "r²SCAN", "starting_structure": "a calculated one from the Alexandria database"}, "ground_state": {"method": "r²SCAN", "program": "dft", "energy_above_hull_meV_per_atom": 65, "magnetic_order": "none"}, "notes_on_the_results": {"notes": ["The plasma frequency is 3.81 eV in the ab plane and 5.37 along c, with a root mean square of 4.39. On their own k-mesh, these sums have 0.35 states per eV and atom at the Fermi level.", "The resistivity times λ is 17.8 × 10⁻¹⁶ Ω m² in the ab plane and 10.7 along c, with a harmonic mean of 14.6."]}, "run_times": {"this_property": ["r²SCAN single point with band energies, 10 runs (20 atoms, 192 k-points): from 14 s (bands at 90 k-points) to 1.7 min (bands at 630 k-points) on 16 vCPUs, summing to 9.4 min.", "BoltzTraP2, band interpolation and Boltzmann transport, 5 runs (20 atoms, 9 bands): from 3 s (40 irreducible k-points) to 14 s (1,260 irreducible k-points) on 4 vCPUs (AMD EPYC), summing to 34 s.", "Together these used 2.5 vCPU-hours."]}}